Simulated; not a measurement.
{"material": "NbAu₂ on GaAs(110)", "family": "metallic compounds on III–V and II–VI semiconductors", "design": {"semiconductor": "GaAs", "face": "(110)", "contact": "NbAu2"}, "name": "NbAu₂ on GaAs(110)", "semiconductor": "GaAs", "semiconductor_face": "(110)", "contact": "NbAu2", "contact_structure": "relaxed from COD 1510446", "contact_space_group": "P6/mmm", "spin": "none, so any magnetic order is left out", "terminating_element": null, "segregated_element": null, "method": "Periodic cells of alternating semiconductor and contact, each with two interfaces and its own orientation of the contact, which takes the strain. The learned potential PET-MAD chose each cell's endings and arrangement. Our DFT code then relaxed all but the semiconductor's middle in r²SCAN (PAW, 480 eV). A barrier joins r²SCAN's Fermi level to the bulk's HSE06 band edges through the electrostatic potential in that middle, with spin–orbit coupling in the valence edge. It and the interface energy are means of the cell's two interfaces. The interface energy is against the bulk semiconductor and the strained contact, whose strain energy is the learned potential's, at the chemical potentials given, which are in the middle of any range that is left free, and against the pure element for any added atoms. That with no reservoir has each cell at the potentials that favour it least, of those that the two crystals allow. A relaxation has settled once its forces are under 0.12 eV/Å and the next step promises under 0.03 eV, or once they are under 0.35 eV/Å and two steps have gained under 0.03 eV.", "check_against_measurements": {"summary": "This method failed its comparison with measurements on such contacts. Against 47 published barriers of cleanly laid contacts on III–V crystals, nearly all pure metals and two on an antimony-covered face, it was 0.30 eV off (root mean square), and 0.19 eV too low on average. The difference between two contacts on one crystal was 0.22 eV off, which is worse than the 0.17 eV of predicting none, though the difference between two semiconductors under one metal did beat that. These compounds, the ordered alloys and interface energies are unchecked. So these values are this method's, and aren't known to be a real contact's.", "properties": {}}, "notes": ["arsenic's chemical potential is against its layers as r²SCAN relaxed them, which lie much further apart than in grey arsenic", "every interface is clean and at 0 K; the search lets the outer 3 to 4 Å of each crystal mix, which for a reactive metal can take up most or all of the contact, as that may be only 11 Å thick", "the search is short and can miss the lowest arrangement, and the barriers have no image lowering or band bending", "the k-mesh is shifted to leave out the zone's centre, so states at a band's very edge aren't sampled; a negative barrier means that the Fermi level lies in the band, and its size is rough", "VASP supplied the band edges' small steps from the k-mesh to the true extrema, and the spin–orbit shift"], "caution": "Some of these results are doubtful; see the notes after them.", "electron_barrier_eV": 0.69, "hole_barrier_eV": 0.53, "hse06_band_gap_eV": 1.23, "interface_energy_J_per_m2": 1.17, "interface_energy_with_no_reservoir_J_per_m2": 1.21, "values_are": "means over the cells", "cells_without_a_result": 0, "barrier_standard_error_eV": 0.07, "barrier_standard_error_is": "from these cells' scatter", "chemical_potentials_against_the_elements_eV": {"Ga": -0.45, "As": -0.45, "Nb": -0.25, "Au": -0.13}, "cells": [{"contact_face": "(11-20)", "contact_strains_percent": [3.4, -0.7], "area_angstrom2": 45.5, "formula": "As30Au24Ga30Nb12", "electron_barrier_eV": 0.81, "hole_barrier_eV": 0.41, "interface_energy_J_per_m2": 1.22, "rough_electron_barriers_at_the_semiconductors_upper_and_lower_faces_from_the_field_in_its_middle_eV": [0.61, 1.01], "k_mesh": [6, 4, 1], "largest_force_eV_per_angstrom": 0.132, "relaxation_settled": true, "thickest_mixed_layer_angstrom": 2.4, "contact_atoms": 36, "contact_atoms_over_3.6_angstrom_from_the_semiconductors": 19, "structure_from_the_learned_potential": {"lattice_angstrom": [[0.0, 5.671, 0.0], [-8.019, 0.0, 0.0], [1.896, 2.244, 44.297]], "species": ["Nb", "Nb", "Au", "Au", "Au", "Au", "Au", "Ga", "Au", "Nb", "Nb", "Au", "Au", "As", "Ga", "Au", "Ga", "As", "Ga", "As", "As", "As", "Ga", "Ga", "Ga", "Ga", "As", "As", "Ga", "As", "Ga", "As", "Ga", "As", "Ga", "As", "Ga", "As", "Ga", "As", "Ga", "As", "Ga", "As", "Ga", "As", "Ga", "As", "Ga", "As", "Ga", "As", "Ga", "As", "Ga", "As", "As", "As", "Ga", "Ga", "Ga", "Ga", "As", "As", "Ga", "As", "As", "Ga", "Ga", "Ga", "As", "As", "As", "Au", "Nb", "Au", "Nb", "Au", "Au", "Au", "Au", "Nb", "Nb", "Au", "Nb", "Nb", "Au", "Au", "Au", "Au", "Nb", "Nb", "Au", "Au", "Au", "Au"], "cartesian_positions_angstrom": [[-3.22, 0.8, -18.711], [-3.17, 3.614, -18.647], [-5.843, 5.019, -18.609], [-5.832, 2.188, -18.545], [-0.526, 5.079, -18.346], [-0.54, 2.248, -18.293], [-4.172, 5.047, -16.409], [-1.84, 0.916, -16.353], [-4.149, 2.23, -16.269], [-6.842, 0.734, -16.26], [-6.804, 3.607, -16.248], [-1.621, 3.903, -16.027], [-0.79, 1.854, -14.299], [-5.972, 2.117, -14.227], [-0.144, 5.044, -14.18], [-5.479, 5.148, -14.016], [-1.999, 2.698, -12.231], [-3.927, 4.319, -12.138], [-5.932, 2.967, -11.834], [-0.039, 4.229, -11.883], [-2.043, 1.463, -10.064], [-5.983, 1.374, -10.002], [-3.967, 5.628, -10.054], [-0.036, 5.756, -9.981], [-2.01, 2.839, -8.031], [-6.005, 2.835, -8.024], [-8.02, 4.258, -8.019], [-4.005, 4.253, -8.014], [-4.01, 0.0, -6.015], [-6.015, 1.418, -6.015], [0.0, 0.0, -6.015], [-2.005, 1.418, -6.015], [-2.005, 2.835, -4.01], [-4.01, 4.253, -4.01], [-6.015, 2.835, -4.01], [0.0, 4.253, -4.01], [0.0, 0.0, -2.005], [-2.005, 1.418, -2.005], [-4.01, 0.0, -2.005], [-6.015, 1.418, -2.005], [-6.015, 2.835, 0.0], [0.0, 4.253, 0.0], [-2.005, 2.835, 0.0], [-4.01, 4.253, 0.0], [-4.01, 0.0, 2.005], [-6.015, 1.418, 2.005], [0.0, 0.0, 2.005], [-2.005, 1.418, 2.005], [-2.005, 2.835, 4.01], [-4.01, 4.253, 4.01], [-6.015, 2.835, 4.01], [0.0, 4.253, 4.01], [0.0, 0.0, 6.015], [-2.005, 1.418, 6.015], [-4.01, 0.0, 6.015], [-6.015, 1.418, 6.015], [-0.008, 4.249, 8.022], [-4.008, 4.25, 8.023], [-6.017, 2.839, 8.011], [-2.01, 2.828, 8.022], [-0.021, 5.679, 10.016], [-3.999, 5.657, 10.03], [-6.014, 1.389, 10.004], [-2.016, 1.429, 10.054], [-6.035, 2.872, 11.935], [-8.028, 4.257, 12.021], [-4.025, 4.251, 12.057], [-2.005, 2.842, 12.08], [-4.016, 5.738, 14.007], [-7.979, 5.575, 14.069], [-6.051, 1.589, 14.066], [-1.95, 1.411, 14.082], [-3.762, 4.51, 16.203], [-3.465, 1.899, 16.326], [-6.051, 5.891, 16.322], [-0.571, 4.474, 16.337], [-6.122, 3.074, 16.358], [-0.634, 1.667, 16.461], [-5.134, 1.654, 18.605], [-5.152, 4.492, 18.67], [-2.174, 4.448, 18.83], [-7.671, 5.887, 18.727], [-7.678, 3.044, 18.732], [-2.182, 1.607, 18.929], [-1.238, 3.038, 21.19], [-1.236, 5.862, 21.185], [-3.921, 4.45, 21.109], [-3.968, 1.615, 21.125], [-6.727, 4.46, 21.081], [-6.743, 1.624, 21.05], [-5.265, 3.029, 23.444], [-5.26, 5.874, 23.436], [-7.843, 4.45, 23.54], [-7.842, 1.611, 23.523], [-2.564, 4.453, 23.424], [-2.543, 1.606, 23.399]]}, "structure_relaxed_in_r2scan": {"lattice_angstrom": [[0.0, 5.671, 0.0], [-8.019, 0.0, 0.0], [1.824, 2.447, 44.391]], "species": ["Nb", "Nb", "Au", "Au", "Au", "Au", "Au", "Ga", "Au", "Nb", "Nb", "Au", "Au", "As", "Ga", "Au", "Ga", "As", "Ga", "As", "As", "As", "Ga", "Ga", "Ga", "Ga", "As", "As", "Ga", "As", "Ga", "As", "Ga", "As", "Ga", "As", "Ga", "As", "Ga", "As", "Ga", "As", "Ga", "As", "Ga", "As", "Ga", "As", "Ga", "As", "Ga", "As", "Ga", "As", "Ga", "As", "As", "As", "Ga", "Ga", "Ga", "Ga", "As", "As", "Ga", "As", "As", "Ga", "Ga", "Ga", "As", "As", "As", "Au", "Nb", "Au", "Nb", "Au", "Au", "Au", "Au", "Nb", "Nb", "Au", "Nb", "Nb", "Au", "Au", "Au", "Au", "Nb", "Nb", "Au", "Au", "Au", "Au"], "cartesian_positions_angstrom": [[-3.139, 0.594, -18.702], [-3.125, 3.389, -18.643], [-5.792, 4.82, -18.634], [-5.793, 1.979, -18.621], [-0.493, 4.852, -18.319], [-0.51, 2.013, -18.276], [-4.154, 4.791, -16.4], [-1.784, 0.537, -16.315], [-4.159, 1.971, -16.312], [-6.793, 0.574, -16.273], [-6.766, 3.451, -16.311], [-1.65, 3.54, -15.94], [-0.959, 1.502, -14.175], [-6.297, 2.067, -14.185], [0.179, 4.811, -14.208], [-5.022, 5.548, -13.92], [-1.97, 2.718, -12.226], [-3.958, 4.242, -12.095], [-5.975, 2.922, -11.828], [-0.035, 4.231, -11.86], [-2.05, 1.463, -10.064], [-5.978, 1.366, -9.977], [-3.966, 5.61, -10.052], [-0.038, 5.766, -9.979], [-2.012, 2.838, -8.029], [-6.005, 2.844, -8.015], [-8.024, 4.259, -8.027], [-4.003, 4.253, -8.011], [-4.01, 0.0, -6.015], [-6.015, 1.418, -6.015], [0.0, 0.0, -6.015], [-2.005, 1.418, -6.015], [-2.005, 2.835, -4.01], [-4.01, 4.253, -4.01], [-6.015, 2.835, -4.01], [0.0, 4.253, -4.01], [0.0, 0.0, -2.005], [-2.005, 1.418, -2.005], [-4.01, 0.0, -2.005], [-6.015, 1.418, -2.005], [-6.015, 2.835, 0.0], [0.0, 4.253, 0.0], [-2.005, 2.835, 0.0], [-4.01, 4.253, 0.0], [-4.01, 0.0, 2.005], [-6.015, 1.418, 2.005], [0.0, 0.0, 2.005], [-2.005, 1.418, 2.005], [-2.005, 2.835, 4.01], [-4.01, 4.253, 4.01], [-6.015, 2.835, 4.01], [0.0, 4.253, 4.01], [0.0, 0.0, 6.015], [-2.005, 1.418, 6.015], [-4.01, 0.0, 6.015], [-6.015, 1.418, 6.015], [-0.005, 4.254, 8.026], [-4.003, 4.249, 8.014], [-6.015, 2.842, 8.012], [-2.003, 2.827, 8.026], [-0.02, 5.685, 10.022], [-3.992, 5.66, 10.013], [-6.009, 1.39, 9.999], [-2.012, 1.441, 10.064], [-6.034, 2.864, 11.935], [-8.013, 4.264, 12.023], [-4.02, 4.251, 12.023], [-1.988, 2.851, 12.105], [-3.997, 5.803, 13.938], [-7.976, 5.56, 14.102], [-6.057, 1.596, 14.085], [-1.921, 1.433, 14.115], [-3.854, 4.334, 15.934], [-3.437, 1.712, 16.505], [-6.025, 5.822, 16.351], [-0.559, 4.467, 16.412], [-6.056, 3.012, 16.394], [-0.626, 1.656, 16.5], [-5.194, 1.607, 18.68], [-5.157, 4.449, 18.693], [-2.167, 4.45, 18.909], [-7.71, 5.882, 18.744], [-7.727, 3.028, 18.782], [-2.212, 1.607, 19.008], [-1.2, 3.018, 21.265], [-1.191, 5.854, 21.265], [-3.9, 4.434, 21.157], [-3.922, 1.601, 21.206], [-6.704, 4.442, 21.132], [-6.692, 1.609, 21.103], [-5.242, 3.01, 23.461], [-5.246, 5.857, 23.464], [-7.837, 4.43, 23.599], [-7.824, 1.596, 23.584], [-2.559, 4.439, 23.47], [-2.534, 1.59, 23.485]]}}, {"contact_face": "(0001)", "contact_strains_percent": [-0.7, -2.7], "area_angstrom2": 90.9, "formula": "As51Au49Ga51Nb25", "electron_barrier_eV": 0.7, "hole_barrier_eV": 0.53, "interface_energy_J_per_m2": 1.14, "rough_electron_barriers_at_the_semiconductors_upper_and_lower_faces_from_the_field_in_its_middle_eV": [0.85, 0.55], "k_mesh": [4, 2, 1], "largest_force_eV_per_angstrom": 0.034, "relaxation_settled": true, "thickest_mixed_layer_angstrom": 2.4, "contact_atoms": 74, "contact_atoms_over_3.6_angstrom_from_the_semiconductors": 44, "structure_from_the_learned_potential": {"lattice_angstrom": [[-8.019, 0.0, 0.0], [-4.01, -11.341, 0.0], [-1.984, 5.352, 39.74]], "species": ["Nb", "Nb", "Nb", "Nb", "Nb", "Ga", "Au", "Au", "Au", "Au", "Au", "Au", "Au", "Au", "Nb", "Nb", "Nb", "Nb", "Nb", "Au", "Au", "As", "As", "As", "As", "As", "As", "As", "Ga", "Ga", "Ga", "Ga", "Ga", "Ga", "Ga", "Ga", "As", "As", "As", "As", "Ga", "As", "Ga", "As", "Ga", "As", "Ga", "As", "Ga", "As", "Ga", "As", "Ga", "As", "Ga", "As", "Ga", "As", "Ga", "As", "Ga", "As", "Ga", "As", "Ga", "As", "Ga", "As", "Ga", "As", "Ga", "As", "Ga", "As", "Ga", "As", "Ga", "As", "Ga", "As", "Ga", "As", "Ga", "As", "Ga", "As", "Ga", "As", "Ga", "As", "Ga", "As", "Ga", "As", "Ga", "As", "As", "As", "As", "As", "Ga", "Ga", "Ga", "Ga", "Ga", "Ga", "Ga", "As", "Ga", "As", "As", "As", "As", "As", "Ga", "Ga", "As", "Ga", "As", "Ga", "Ga", "Ga", "Au", "Au", "Au", "Au", "Au", "Au", "Au", "Au", "Au", "Nb", "Nb", "Nb", "Nb", "Nb", "Au", "Au", "Au", "Au", "Au", "Au", "Au", "Au", "Au", "Au", "Nb", "Nb", "Nb", "Nb", "Nb", "Au", "Au", "Au", "Au", "Au", "Au", "Au", "Au", "Au", "Au", "Nb", "Nb", "Nb", "Nb", "Nb", "Au", "Au", "Au", "Au", "Au", "Au", "Au", "Au", "Au", "Au"], "cartesian_positions_angstrom": [[-6.151, -8.575, -15.449], [-6.065, -3.931, -15.488], [-9.904, -6.208, -15.436], [-2.016, -1.729, -15.481], [-9.978, -10.793, -15.413], [-3.965, -7.503, -14.279], [-4.655, -1.73, -14.237], [-7.386, -1.654, -14.249], [-3.493, -4.146, -13.966], [-8.724, -3.994, -13.949], [-8.928, -8.594, -13.908], [-7.119, -6.163, -13.874], [-4.544, -10.601, -13.842], [-7.279, -10.777, -13.794], [-2.017, -1.847, -12.79], [-10.058, -6.171, -12.762], [-6.038, -8.534, -12.692], [-9.967, -11.095, -12.608], [-6.086, -3.528, -12.566], [-4.797, -6.01, -12.258], [-3.298, -8.671, -12.029], [-8.001, -7.263, -11.642], [-7.73, -1.645, -11.632], [-4.333, -1.732, -11.627], [-1.969, -4.066, -10.303], [-5.973, -9.897, -10.262], [-10.021, -9.86, -10.076], [-6.022, -4.232, -10.013], [-3.905, -5.528, -9.934], [-3.974, 0.072, -9.932], [-8.074, -5.536, -9.844], [-8.001, 0.058, -9.835], [-6.004, -8.573, -8.123], [-2.015, -2.887, -8.077], [-6.016, -2.818, -8.003], [-10.022, -8.465, -7.996], [-4.011, -7.092, -8.059], [-4.005, -1.425, -7.999], [-8.005, -7.107, -7.986], [-8.038, -1.456, -7.958], [-8.019, -5.671, -6.015], [-10.024, -9.924, -6.015], [-4.01, -5.671, -6.015], [-6.015, -9.924, -6.015], [-4.01, 0.0, -6.015], [-6.015, -4.253, -6.015], [0.0, 0.0, -6.015], [-2.005, -4.253, -6.015], [-6.015, -2.835, -4.01], [-8.019, -7.088, -4.01], [-2.005, -2.835, -4.01], [-4.01, -7.088, -4.01], [-6.015, -8.506, -4.01], [-4.01, -1.418, -4.01], [-10.024, -8.506, -4.01], [-8.019, -1.418, -4.01], [-4.01, 0.0, -2.005], [-6.015, -4.253, -2.005], [0.0, 0.0, -2.005], [-2.005, -4.253, -2.005], [-4.01, -5.671, -2.005], [-6.015, -9.924, -2.005], [-8.019, -5.671, -2.005], [-10.024, -9.924, -2.005], [-6.015, -8.506, 0.0], [-4.01, -1.418, 0.0], [-10.024, -8.506, 0.0], [-8.019, -1.418, 0.0], [-2.005, -2.835, 0.0], [-4.01, -7.088, 0.0], [-6.015, -2.835, 0.0], [-8.019, -7.088, 0.0], [-4.01, -5.671, 2.005], [-6.015, -9.924, 2.005], [-8.019, -5.671, 2.005], [-10.024, -9.924, 2.005], [0.0, 0.0, 2.005], [-2.005, -4.253, 2.005], [-4.01, 0.0, 2.005], [-6.015, -4.253, 2.005], [-2.005, -2.835, 4.01], [-4.01, -7.088, 4.01], [-6.015, -2.835, 4.01], [-8.019, -7.088, 4.01], [-10.024, -8.506, 4.01], [-8.019, -1.418, 4.01], [-6.015, -8.506, 4.01], [-4.01, -1.418, 4.01], [0.0, 0.0, 6.015], [-2.005, -4.253, 6.015], [-4.01, 0.0, 6.015], [-6.015, -4.253, 6.015], [-8.019, -5.671, 6.015], [-10.024, -9.924, 6.015], [-4.01, -5.671, 6.015], [-6.015, -9.924, 6.015], [-4.01, -1.434, 7.96], [-4.015, -7.119, 7.963], [-8.02, -7.116, 8.018], [-8.019, -1.38, 8.073], [-1.983, -2.828, 8.028], [-6.036, -2.836, 8.044], [-6.018, -8.526, 8.042], [-10.027, -8.527, 8.057], [-4.016, 0.037, 9.887], [-4.012, -5.659, 9.896], [-8.01, -5.712, 10.018], [-1.978, -4.3, 10.005], [-8.037, 0.016, 10.135], [-6.035, -4.274, 10.058], [-6.035, -9.888, 10.107], [-10.021, -9.916, 10.121], [-4.032, -1.586, 11.672], [-3.954, -7.162, 11.826], [-1.984, -2.904, 12.015], [-6.092, -2.903, 12.132], [-8.044, -6.907, 12.166], [-6.099, -8.435, 12.144], [-8.058, -1.388, 12.19], [-9.871, -8.549, 12.206], [-3.818, -5.38, 13.482], [-3.748, -0.238, 13.582], [-8.415, -5.446, 14.311], [-5.796, -3.881, 14.449], [-6.379, -9.55, 14.42], [-9.428, -9.862, 14.434], [-2.489, -3.438, 14.464], [-1.313, -0.852, 14.535], [-6.454, -1.118, 14.567], [-5.847, -6.818, 14.586], [-10.771, -7.52, 14.638], [-8.047, -3.106, 16.035], [-3.936, -10.008, 16.001], [-8.096, -7.753, 16.036], [-3.974, -0.903, 16.126], [-3.942, -5.421, 16.186], [-9.306, -5.432, 17.145], [-6.664, -5.441, 17.198], [-5.322, -3.172, 17.247], [-6.678, -9.979, 17.204], [-5.309, -7.73, 17.243], [-2.664, -3.164, 17.265], [-9.326, -9.991, 17.27], [-1.304, -0.891, 17.336], [-6.674, -0.907, 17.367], [-10.68, -7.704, 17.377], [-3.995, -0.915, 18.794], [-3.988, -9.973, 18.669], [-7.999, -7.694, 18.677], [-3.993, -5.431, 18.814], [-7.997, -3.176, 18.722], [-6.672, -9.98, 20.066], [-10.684, -7.711, 20.114], [-6.676, -5.436, 20.123], [-2.66, -3.174, 20.123], [-6.673, -0.91, 20.224], [-9.327, -9.981, 20.11], [-5.323, -7.71, 20.057], [-9.322, -5.44, 20.097], [-5.32, -3.172, 20.183], [-1.302, -0.907, 20.187], [-3.977, -0.898, 21.524], [-3.989, -9.994, 21.549], [-7.999, -7.702, 21.484], [-3.999, -5.409, 21.554], [-8.012, -3.178, 21.535], [-6.666, -9.972, 22.889], [-10.683, -7.712, 22.807], [-6.684, -5.435, 23.0], [-2.681, -3.165, 22.958], [-6.661, -0.891, 23.088], [-9.32, -9.98, 22.928], [-5.324, -7.692, 22.785], [-9.338, -5.446, 22.966], [-5.327, -3.181, 23.058], [-1.283, -0.907, 23.029]]}, "structure_relaxed_in_r2scan": {"lattice_angstrom": [[-8.019, 0.0, 0.0], [-4.01, -11.341, 0.0], [-2.024, 5.38, 39.722]], "species": ["Nb", "Nb", "Nb", "Nb", "Nb", "Ga", "Au", "Au", "Au", "Au", "Au", "Au", "Au", "Au", "Nb", "Nb", "Nb", "Nb", "Nb", "Au", "Au", "As", "As", "As", "As", "As", "As", "As", "Ga", "Ga", "Ga", "Ga", "Ga", "Ga", "Ga", "Ga", "As", "As", "As", "As", "Ga", "As", "Ga", "As", "Ga", "As", "Ga", "As", "Ga", "As", "Ga", "As", "Ga", "As", "Ga", "As", "Ga", "As", "Ga", "As", "Ga", "As", "Ga", "As", "Ga", "As", "Ga", "As", "Ga", "As", "Ga", "As", "Ga", "As", "Ga", "As", "Ga", "As", "Ga", "As", "Ga", "As", "Ga", "As", "Ga", "As", "Ga", "As", "Ga", "As", "Ga", "As", "Ga", "As", "Ga", "As", "As", "As", "As", "As", "Ga", "Ga", "Ga", "Ga", "Ga", "Ga", "Ga", "As", "Ga", "As", "As", "As", "As", "As", "Ga", "Ga", "As", "Ga", "As", "Ga", "Ga", "Ga", "Au", "Au", "Au", "Au", "Au", "Au", "Au", "Au", "Au", "Nb", "Nb", "Nb", "Nb", "Nb", "Au", "Au", "Au", "Au", "Au", "Au", "Au", "Au", "Au", "Au", "Nb", "Nb", "Nb", "Nb", "Nb", "Au", "Au", "Au", "Au", "Au", "Au", "Au", "Au", "Au", "Au", "Nb", "Nb", "Nb", "Nb", "Nb", "Au", "Au", "Au", "Au", "Au", "Au", "Au", "Au", "Au", "Au"], "cartesian_positions_angstrom": [[-6.078, -8.567, -15.486], [-6.006, -3.96, -15.53], [-9.896, -6.263, -15.481], [-1.972, -1.751, -15.529], [-9.919, -10.8, -15.428], [-3.731, -7.886, -14.228], [-4.601, -1.762, -14.162], [-7.368, -1.663, -14.173], [-3.46, -4.202, -14.028], [-8.642, -4.048, -13.963], [-8.8, -8.595, -13.929], [-7.078, -6.242, -13.899], [-4.46, -10.584, -13.833], [-7.187, -10.826, -13.791], [-2.017, -2.122, -12.663], [-9.995, -6.176, -12.843], [-6.001, -8.602, -12.671], [-9.877, -11.001, -12.727], [-6.098, -3.607, -12.564], [-4.737, -6.12, -12.39], [-3.254, -8.615, -11.83], [-7.976, -7.294, -11.652], [-7.715, -1.666, -11.624], [-4.371, -1.769, -11.61], [-2.005, -4.039, -10.309], [-5.967, -9.882, -10.213], [-10.066, -9.883, -9.986], [-6.025, -4.278, -9.998], [-3.931, -5.588, -10.049], [-3.991, 0.092, -9.955], [-8.1, -5.532, -9.882], [-8.017, 0.028, -9.819], [-6.0, -8.541, -8.102], [-2.054, -2.892, -8.083], [-6.033, -2.837, -8.017], [-10.033, -8.448, -7.97], [-4.012, -7.061, -8.064], [-4.029, -1.415, -8.009], [-8.017, -7.089, -7.994], [-8.064, -1.486, -7.94], [-8.019, -5.671, -6.015], [-10.024, -9.924, -6.015], [-4.01, -5.671, -6.015], [-6.015, -9.924, -6.015], [-4.01, 0.0, -6.015], [-6.015, -4.253, -6.015], [0.0, 0.0, -6.015], [-2.005, -4.253, -6.015], [-6.015, -2.835, -4.01], [-8.019, -7.088, -4.01], [-2.005, -2.835, -4.01], [-4.01, -7.088, -4.01], [-6.015, -8.506, -4.01], [-4.01, -1.418, -4.01], [-10.024, -8.506, -4.01], [-8.019, -1.418, -4.01], [-4.01, 0.0, -2.005], [-6.015, -4.253, -2.005], [0.0, 0.0, -2.005], [-2.005, -4.253, -2.005], [-4.01, -5.671, -2.005], [-6.015, -9.924, -2.005], [-8.019, -5.671, -2.005], [-10.024, -9.924, -2.005], [-6.015, -8.506, 0.0], [-4.01, -1.418, 0.0], [-10.024, -8.506, 0.0], [-8.019, -1.418, 0.0], [-2.005, -2.835, 0.0], [-4.01, -7.088, 0.0], [-6.015, -2.835, 0.0], [-8.019, -7.088, 0.0], [-4.01, -5.671, 2.005], [-6.015, -9.924, 2.005], [-8.019, -5.671, 2.005], [-10.024, -9.924, 2.005], [0.0, 0.0, 2.005], [-2.005, -4.253, 2.005], [-4.01, 0.0, 2.005], [-6.015, -4.253, 2.005], [-2.005, -2.835, 4.01], [-4.01, -7.088, 4.01], [-6.015, -2.835, 4.01], [-8.019, -7.088, 4.01], [-10.024, -8.506, 4.01], [-8.019, -1.418, 4.01], [-6.015, -8.506, 4.01], [-4.01, -1.418, 4.01], [0.0, 0.0, 6.015], [-2.005, -4.253, 6.015], [-4.01, 0.0, 6.015], [-6.015, -4.253, 6.015], [-8.019, -5.671, 6.015], [-10.024, -9.924, 6.015], [-4.01, -5.671, 6.015], [-6.015, -9.924, 6.015], [-4.019, -1.429, 7.961], [-4.019, -7.125, 7.952], [-8.023, -7.125, 8.007], [-8.026, -1.365, 8.076], [-1.987, -2.81, 8.02], [-6.05, -2.824, 8.043], [-6.021, -8.533, 8.051], [-10.031, -8.531, 8.057], [-4.018, 0.042, 9.901], [-4.025, -5.645, 9.871], [-8.026, -5.706, 9.993], [-1.986, -4.294, 9.973], [-8.042, 0.035, 10.148], [-6.055, -4.271, 10.037], [-6.038, -9.882, 10.124], [-10.029, -9.907, 10.117], [-4.018, -1.65, 11.632], [-3.99, -7.142, 11.792], [-1.97, -2.97, 12.042], [-6.086, -2.925, 12.145], [-8.061, -6.943, 12.104], [-6.125, -8.451, 12.204], [-8.066, -1.402, 12.18], [-9.92, -8.542, 12.225], [-3.915, -5.432, 13.496], [-3.903, -0.387, 13.598], [-8.169, -5.564, 14.244], [-5.796, -3.925, 14.475], [-6.472, -9.746, 14.402], [-9.469, -9.857, 14.424], [-2.304, -3.686, 14.457], [-1.336, -0.992, 14.516], [-6.452, -1.148, 14.532], [-5.58, -7.203, 14.656], [-10.654, -7.454, 14.652], [-8.014, -3.103, 16.089], [-3.972, -9.966, 16.106], [-8.027, -7.799, 16.024], [-3.964, -0.866, 16.162], [-3.96, -5.44, 16.224], [-9.291, -5.438, 17.095], [-6.654, -5.429, 17.08], [-5.308, -3.152, 17.275], [-6.663, -9.96, 17.25], [-5.309, -7.701, 17.388], [-2.651, -3.166, 17.245], [-9.326, -9.97, 17.27], [-1.305, -0.881, 17.313], [-6.668, -0.886, 17.328], [-10.67, -7.692, 17.408], [-3.987, -0.902, 18.849], [-3.981, -9.971, 18.721], [-7.992, -7.683, 18.708], [-3.986, -5.422, 18.86], [-7.988, -3.163, 18.748], [-6.664, -9.959, 20.075], [-10.672, -7.69, 20.15], [-6.671, -5.422, 20.057], [-2.65, -3.16, 20.086], [-6.667, -0.896, 20.182], [-9.327, -9.964, 20.087], [-5.316, -7.691, 20.14], [-9.312, -5.422, 20.043], [-5.319, -3.161, 20.167], [-1.295, -0.891, 20.147], [-3.97, -0.887, 21.439], [-3.987, -9.976, 21.558], [-8.002, -7.689, 21.485], [-3.981, -5.406, 21.496], [-8.0, -3.168, 21.522], [-6.669, -9.969, 22.888], [-10.673, -7.686, 22.867], [-6.664, -5.43, 22.975], [-2.674, -3.165, 22.913], [-6.66, -0.886, 23.114], [-9.325, -9.975, 22.891], [-5.319, -7.689, 22.858], [-9.313, -5.428, 22.931], [-5.324, -3.164, 23.014], [-1.285, -0.904, 22.985]]}}, {"contact_face": "(10-10)", "contact_strains_percent": [6.2, -4.3], "area_angstrom2": 91.0, "formula": "As53Au53Ga53Nb21", "electron_barrier_eV": 0.78, "hole_barrier_eV": 0.44, "interface_energy_J_per_m2": 1.24, "rough_electron_barriers_at_the_semiconductors_upper_and_lower_faces_from_the_field_in_its_middle_eV": [0.68, 0.88], "k_mesh": [6, 2, 1], "largest_force_eV_per_angstrom": 0.111, "relaxation_settled": true, "thickest_mixed_layer_angstrom": 0.4, "contact_atoms": 74, "contact_atoms_over_3.6_angstrom_from_the_semiconductors": 52, "structure_from_the_learned_potential": {"lattice_angstrom": [[0.0, 5.671, 0.0], [-16.039, 0.0, 0.0], [-2.846, 0.694, 41.332]], "species": ["Nb", "Nb", "Nb", "Nb", "Nb", "Nb", "Nb", "Au", "Au", "Au", "Au", "Au", "Au", "Au", "Au", "As", "Au", "Au", "Au", "Ga", "Ga", "As", "As", "Ga", "Ga", "As", "As", "As", "As", "As", "As", "Ga", "Ga", "Ga", "Ga", "Ga", "Ga", "Ga", "Ga", "As", "As", "As", "As", "Ga", "As", "Ga", "As", "Ga", "As", "Ga", "As", "Ga", "As", "Ga", "As", "Ga", "As", "Ga", "As", "Ga", "As", "Ga", "As", "Ga", "As", "Ga", "As", "Ga", "As", "Ga", "As", "Ga", "As", "Ga", "As", "Ga", "As", "Ga", "As", "Ga", "As", "Ga", "As", "Ga", "As", "Ga", "As", "Ga", "As", "Ga", "As", "Ga", "As", "Ga", "As", "Ga", "As", "Ga", "As", "As", "As", "As", "As", "Ga", "Ga", "Ga", "Ga", "Ga", "As", "Ga", "Ga", "Ga", "As", "As", "As", "Ga", "As", "Ga", "As", "As", "Ga", "As", "Ga", "Ga", "Au", "Au", "Au", "Au", "Au", "Au", "Au", "Au", "Au", "Au", "Au", "Au", "Au", "Au", "Nb", "Nb", "Nb", "Nb", "Nb", "Nb", "Nb", "Au", "Au", "Au", "Au", "Au", "Au", "Au", "Au", "Au", "Au", "Au", "Au", "Au", "Au", "Nb", "Nb", "Nb", "Nb", "Nb", "Nb", "Nb", "Au", "Au", "Au", "Au", "Au", "Au", "Au", "Au", "Au", "Au", "Au", "Au", "Au", "Au"], "cartesian_positions_angstrom": [[-2.423, 4.225, -16.421], [-11.665, 3.415, -16.464], [-4.787, 2.688, -16.346], [-9.336, 4.996, -16.41], [-0.16, 5.841, -16.34], [-13.986, 1.767, -16.349], [-7.109, 0.995, -16.265], [-7.058, 3.884, -14.986], [-0.119, 2.994, -14.998], [-9.66, 2.499, -14.694], [-13.794, 4.481, -14.951], [-4.428, 5.129, -14.615], [-2.637, 1.954, -14.623], [-11.097, 5.138, -14.296], [-12.424, 1.942, -14.102], [-5.814, 1.674, -14.101], [-1.501, 5.221, -13.981], [-15.019, 0.882, -13.63], [-8.395, 0.295, -13.772], [-2.033, 2.833, -12.204], [-10.036, 2.781, -12.071], [-15.989, 4.36, -12.025], [-4.012, 4.35, -12.161], [-5.988, 2.91, -11.924], [-14.017, 2.839, -12.068], [-8.048, 4.235, -11.977], [-12.014, 4.304, -12.027], [-1.989, 1.455, -10.114], [-6.009, 1.401, -10.007], [-14.038, 1.426, -10.028], [-10.026, 1.378, -10.05], [-3.984, 5.697, -10.089], [-0.006, 5.692, -9.97], [-8.024, 5.655, -9.978], [-12.042, 5.663, -9.988], [-2.015, 2.828, -8.053], [-14.034, 2.839, -8.016], [-5.996, 2.84, -8.018], [-10.024, 2.816, -8.044], [-4.0, 4.274, -8.055], [-0.008, 4.245, -7.998], [-8.015, 4.232, -7.99], [-12.026, 4.241, -8.0], [-12.029, 0.0, -6.015], [-14.034, 1.418, -6.015], [-8.019, 0.0, -6.015], [-10.024, 1.418, -6.015], [-4.01, 0.0, -6.015], [-6.015, 1.418, -6.015], [0.0, 0.0, -6.015], [-2.005, 1.418, -6.015], [-10.024, 2.835, -4.01], [-12.029, 4.253, -4.01], [-6.015, 2.835, -4.01], [-8.019, 4.253, -4.01], [-2.005, 2.835, -4.01], [-4.01, 4.253, -4.01], [-14.034, 2.835, -4.01], [0.0, 4.253, -4.01], [-8.019, 0.0, -2.005], [-10.024, 1.418, -2.005], [-4.01, 0.0, -2.005], [-6.015, 1.418, -2.005], [0.0, 0.0, -2.005], [-2.005, 1.418, -2.005], [-12.029, 0.0, -2.005], [-14.034, 1.418, -2.005], [-6.015, 2.835, 0.0], [-8.019, 4.253, 0.0], [-2.005, 2.835, 0.0], [-4.01, 4.253, 0.0], [-14.034, 2.835, 0.0], [0.0, 4.253, 0.0], [-10.024, 2.835, 0.0], [-12.029, 4.253, 0.0], [-4.01, 0.0, 2.005], [-6.015, 1.418, 2.005], [0.0, 0.0, 2.005], [-2.005, 1.418, 2.005], [-12.029, 0.0, 2.005], [-14.034, 1.418, 2.005], [-8.019, 0.0, 2.005], [-10.024, 1.418, 2.005], [-2.005, 2.835, 4.01], [-4.01, 4.253, 4.01], [-14.034, 2.835, 4.01], [0.0, 4.253, 4.01], [-10.024, 2.835, 4.01], [-12.029, 4.253, 4.01], [-6.015, 2.835, 4.01], [-8.019, 4.253, 4.01], [0.0, 0.0, 6.015], [-2.005, 1.418, 6.015], [-12.029, 0.0, 6.015], [-14.034, 1.418, 6.015], [-8.019, 0.0, 6.015], [-10.024, 1.418, 6.015], [-4.01, 0.0, 6.015], [-6.015, 1.418, 6.015], [-0.007, 4.232, 7.978], [-12.011, 4.255, 8.029], [-4.023, 4.273, 8.039], [-8.021, 4.247, 8.049], [-14.009, 2.854, 7.996], [-2.033, 2.849, 8.007], [-6.017, 2.825, 8.033], [-10.021, 2.812, 8.044], [-0.021, 5.734, 9.887], [-14.022, 1.398, 9.97], [-12.031, 5.624, 10.071], [-3.954, 5.689, 10.061], [-8.054, 5.651, 10.079], [-1.995, 1.495, 10.044], [-6.01, 1.379, 10.062], [-10.046, 1.407, 10.088], [-6.05, 3.134, 11.736], [-0.028, 4.39, 11.936], [-14.103, 2.864, 11.921], [-12.046, 4.224, 12.117], [-3.972, 4.352, 12.146], [-2.022, 2.83, 12.156], [-8.088, 4.36, 12.246], [-10.078, 2.717, 12.183], [-15.308, 0.68, 13.306], [-10.703, 0.975, 14.03], [-1.58, 1.571, 14.26], [-12.898, 5.01, 14.372], [-3.908, 5.66, 14.353], [-15.178, 3.197, 14.395], [-6.282, 4.138, 14.336], [-8.563, 2.566, 14.413], [-3.104, 3.38, 15.658], [-5.424, 1.87, 15.651], [-12.285, 2.597, 15.643], [-0.857, 4.989, 15.664], [-7.732, 5.974, 15.705], [-10.114, 4.474, 15.687], [-14.6, 0.926, 15.782], [-9.882, 1.68, 16.951], [-3.003, 0.816, 16.97], [-5.285, 4.9, 16.964], [-7.581, 3.324, 16.989], [-0.702, 2.435, 17.029], [-14.439, 4.046, 17.041], [-12.171, 5.729, 17.093], [-0.671, 5.367, 18.354], [-14.412, 1.322, 18.427], [-2.975, 3.768, 18.344], [-7.536, 0.521, 18.385], [-5.261, 2.145, 18.345], [-9.816, 4.564, 18.386], [-12.107, 2.938, 18.342], [-1.918, 1.679, 19.65], [-15.666, 3.303, 19.697], [-4.212, 5.732, 19.678], [-8.784, 2.482, 19.707], [-6.497, 4.099, 19.7], [-11.063, 0.868, 19.694], [-13.342, 4.889, 19.705], [-4.194, 2.92, 21.011], [-1.898, 4.54, 21.003], [-6.481, 1.299, 21.034], [-11.047, 3.706, 21.044], [-8.765, 5.36, 21.042], [-13.341, 2.102, 21.045], [-15.638, 0.478, 21.017], [-1.896, 1.683, 22.33], [-15.622, 3.234, 22.38], [-4.217, 5.825, 22.373], [-8.715, 2.431, 22.413], [-6.481, 4.16, 22.397], [-11.08, 0.926, 22.378], [-13.362, 4.934, 22.386], [-3.027, 3.739, 23.615], [-0.723, 5.344, 23.654], [-5.33, 2.133, 23.885], [-9.89, 4.53, 23.629], [-7.608, 0.49, 23.957], [-12.194, 2.905, 23.842], [-14.477, 1.273, 23.937]]}, "structure_relaxed_in_r2scan": {"lattice_angstrom": [[0.0, 5.671, 0.0], [-16.039, 0.0, 0.0], [-2.845, 0.772, 41.347]], "species": ["Nb", "Nb", "Nb", "Nb", "Nb", "Nb", "Nb", "Au", "Au", "Au", "Au", "Au", "Au", "Au", "Au", "As", "Au", "Au", "Au", "Ga", "Ga", "As", "As", "Ga", "Ga", "As", "As", "As", "As", "As", "As", "Ga", "Ga", "Ga", "Ga", "Ga", "Ga", "Ga", "Ga", "As", "As", "As", "As", "Ga", "As", "Ga", "As", "Ga", "As", "Ga", "As", "Ga", "As", "Ga", "As", "Ga", "As", "Ga", "As", "Ga", "As", "Ga", "As", "Ga", "As", "Ga", "As", "Ga", "As", "Ga", "As", "Ga", "As", "Ga", "As", "Ga", "As", "Ga", "As", "Ga", "As", "Ga", "As", "Ga", "As", "Ga", "As", "Ga", "As", "Ga", "As", "Ga", "As", "Ga", "As", "Ga", "As", "Ga", "As", "As", "As", "As", "As", "Ga", "Ga", "Ga", "Ga", "Ga", "As", "Ga", "Ga", "Ga", "As", "As", "As", "Ga", "As", "Ga", "As", "As", "Ga", "As", "Ga", "Ga", "Au", "Au", "Au", "Au", "Au", "Au", "Au", "Au", "Au", "Au", "Au", "Au", "Au", "Au", "Nb", "Nb", "Nb", "Nb", "Nb", "Nb", "Nb", "Au", "Au", "Au", "Au", "Au", "Au", "Au", "Au", "Au", "Au", "Au", "Au", "Au", "Au", "Nb", "Nb", "Nb", "Nb", "Nb", "Nb", "Nb", "Au", "Au", "Au", "Au", "Au", "Au", "Au", "Au", "Au", "Au", "Au", "Au", "Au", "Au"], "cartesian_positions_angstrom": [[-2.418, 4.096, -16.386], [-11.59, 3.395, -16.486], [-4.737, 2.546, -16.305], [-9.365, 4.941, -16.435], [-0.119, 5.738, -16.334], [-13.966, 1.537, -16.364], [-7.095, 0.918, -16.296], [-7.039, 3.775, -15.026], [-0.045, 2.896, -14.993], [-9.685, 2.418, -14.666], [-13.715, 4.415, -14.935], [-4.44, 5.198, -14.634], [-2.546, 1.811, -14.637], [-11.024, 5.07, -14.212], [-12.394, 1.876, -14.136], [-5.976, 1.605, -14.029], [-1.438, 5.073, -13.96], [-15.004, 0.783, -13.611], [-8.321, 0.198, -13.835], [-2.021, 2.843, -12.302], [-10.014, 2.769, -12.079], [-15.938, 4.432, -11.942], [-4.043, 4.339, -12.199], [-6.035, 2.94, -11.897], [-14.116, 2.774, -12.081], [-8.075, 4.278, -11.914], [-12.049, 4.206, -11.987], [-2.001, 1.504, -10.144], [-6.011, 1.414, -9.991], [-14.03, 1.434, -9.991], [-10.041, 1.38, -10.042], [-3.982, 5.708, -10.132], [-0.016, 5.745, -9.919], [-8.029, 5.675, -9.932], [-12.051, 5.65, -9.996], [-2.027, 2.841, -8.054], [-14.034, 2.861, -8.004], [-5.986, 2.851, -8.009], [-10.033, 2.82, -8.04], [-3.999, 4.295, -8.072], [-0.019, 4.252, -7.99], [-8.017, 4.226, -7.975], [-12.026, 4.248, -7.997], [-12.029, 0.0, -6.015], [-14.034, 1.418, -6.015], [-8.019, 0.0, -6.015], [-10.024, 1.418, -6.015], [-4.01, 0.0, -6.015], [-6.015, 1.418, -6.015], [0.0, 0.0, -6.015], [-2.005, 1.418, -6.015], [-10.024, 2.835, -4.01], [-12.029, 4.253, -4.01], [-6.015, 2.835, -4.01], [-8.019, 4.253, -4.01], [-2.005, 2.835, -4.01], [-4.01, 4.253, -4.01], [-14.034, 2.835, -4.01], [0.0, 4.253, -4.01], [-8.019, 0.0, -2.005], [-10.024, 1.418, -2.005], [-4.01, 0.0, -2.005], [-6.015, 1.418, -2.005], [0.0, 0.0, -2.005], [-2.005, 1.418, -2.005], [-12.029, 0.0, -2.005], [-14.034, 1.418, -2.005], [-6.015, 2.835, 0.0], [-8.019, 4.253, 0.0], [-2.005, 2.835, 0.0], [-4.01, 4.253, 0.0], [-14.034, 2.835, 0.0], [0.0, 4.253, 0.0], [-10.024, 2.835, 0.0], [-12.029, 4.253, 0.0], [-4.01, 0.0, 2.005], [-6.015, 1.418, 2.005], [0.0, 0.0, 2.005], [-2.005, 1.418, 2.005], [-12.029, 0.0, 2.005], [-14.034, 1.418, 2.005], [-8.019, 0.0, 2.005], [-10.024, 1.418, 2.005], [-2.005, 2.835, 4.01], [-4.01, 4.253, 4.01], [-14.034, 2.835, 4.01], [0.0, 4.253, 4.01], [-10.024, 2.835, 4.01], [-12.029, 4.253, 4.01], [-6.015, 2.835, 4.01], [-8.019, 4.253, 4.01], [0.0, 0.0, 6.015], [-2.005, 1.418, 6.015], [-12.029, 0.0, 6.015], [-14.034, 1.418, 6.015], [-8.019, 0.0, 6.015], [-10.024, 1.418, 6.015], [-4.01, 0.0, 6.015], [-6.015, 1.418, 6.015], [0.004, 4.232, 7.973], [-12.005, 4.26, 8.026], [-4.027, 4.269, 8.025], [-8.02, 4.247, 8.037], [-14.001, 2.851, 8.009], [-2.029, 2.859, 7.996], [-6.021, 2.821, 8.034], [-10.016, 2.812, 8.048], [-0.016, 5.756, 9.857], [-14.013, 1.404, 10.003], [-12.005, 5.642, 10.056], [-3.96, 5.703, 10.025], [-8.032, 5.638, 10.067], [-2.002, 1.497, 10.017], [-6.011, 1.396, 10.071], [-10.02, 1.412, 10.093], [-6.037, 3.176, 11.732], [-0.049, 4.361, 11.887], [-14.062, 2.953, 11.896], [-12.008, 4.25, 12.077], [-3.946, 4.368, 12.076], [-2.034, 2.794, 12.158], [-8.091, 4.372, 12.25], [-10.086, 2.703, 12.211], [-15.761, 0.572, 13.432], [-10.698, 0.939, 14.096], [-1.79, 1.614, 14.337], [-12.842, 4.977, 14.371], [-4.044, 5.647, 14.263], [-15.194, 3.185, 14.305], [-6.338, 4.132, 14.35], [-8.56, 2.544, 14.389], [-3.11, 3.516, 15.709], [-5.39, 1.912, 15.65], [-12.301, 2.616, 15.643], [-0.796, 5.017, 15.639], [-7.714, 6.008, 15.712], [-10.072, 4.438, 15.715], [-14.552, 0.962, 15.703], [-9.903, 1.663, 16.911], [-3.029, 0.8, 16.936], [-5.335, 4.888, 16.98], [-7.581, 3.3, 17.009], [-0.731, 2.407, 17.012], [-14.458, 4.062, 17.006], [-12.16, 5.73, 17.098], [-0.713, 5.315, 18.344], [-14.458, 1.284, 18.374], [-3.021, 3.732, 18.398], [-7.572, 0.474, 18.405], [-5.297, 2.102, 18.358], [-9.853, 4.517, 18.416], [-12.152, 2.904, 18.352], [-1.885, 1.662, 19.638], [-15.629, 3.293, 19.674], [-4.187, 5.742, 19.708], [-8.733, 2.481, 19.725], [-6.455, 4.098, 19.725], [-11.016, 0.885, 19.693], [-13.308, 4.917, 19.684], [-4.171, 2.895, 21.048], [-1.86, 4.529, 21.04], [-6.438, 1.289, 21.09], [-11.029, 3.69, 21.059], [-8.72, 5.345, 21.064], [-13.317, 2.107, 21.038], [-15.608, 0.458, 21.024], [-1.878, 1.649, 22.311], [-15.623, 3.238, 22.365], [-4.18, 5.764, 22.409], [-8.696, 2.427, 22.43], [-6.456, 4.112, 22.429], [-11.052, 0.928, 22.369], [-13.318, 4.908, 22.364], [-2.984, 3.688, 23.648], [-0.695, 5.325, 23.68], [-5.303, 2.078, 23.898], [-9.858, 4.535, 23.634], [-7.582, 0.455, 23.951], [-12.151, 2.916, 23.864], [-14.437, 1.285, 23.849]]}}, {"contact_face": "(10-11)", "contact_strains_percent": [5.5, -5.3], "area_angstrom2": 68.2, "formula": "As39Au36Ga39Nb18", "electron_barrier_eV": 0.48, "hole_barrier_eV": 0.74, "interface_energy_J_per_m2": 1.1, "rough_electron_barriers_at_the_semiconductors_upper_and_lower_faces_from_the_field_in_its_middle_eV": [0.35, 0.61], "k_mesh": [6, 2, 1], "largest_force_eV_per_angstrom": 0.089, "relaxation_settled": true, "thickest_mixed_layer_angstrom": 0.0, "contact_atoms": 54, "contact_atoms_over_3.6_angstrom_from_the_semiconductors": 35, "structure_from_the_learned_potential": {"lattice_angstrom": [[0.0, 5.671, 0.0], [-12.029, 0.0, 0.0], [-4.64, 0.148, 39.871]], "species": ["Au", "Au", "Au", "Nb", "Nb", "Nb", "Au", "Au", "Au", "Au", "Au", "Au", "Nb", "Nb", "Nb", "Au", "Au", "Au", "Ga", "As", "Ga", "As", "Ga", "As", "As", "As", "Ga", "As", "Ga", "Ga", "Ga", "Ga", "Ga", "As", "As", "As", "Ga", "As", "Ga", "As", "Ga", "As", "Ga", "As", "Ga", "As", "Ga", "As", "Ga", "As", "Ga", "As", "Ga", "As", "Ga", "As", "Ga", "As", "Ga", "As", "Ga", "As", "Ga", "As", "Ga", "As", "Ga", "As", "Ga", "As", "Ga", "As", "Ga", "As", "Ga", "As", "Ga", "As", "As", "As", "As", "Ga", "Ga", "Ga", "Ga", "Ga", "As", "As", "Ga", "As", "As", "Ga", "Ga", "As", "Ga", "As", "Au", "Au", "Au", "Nb", "Nb", "Au", "Nb", "Au", "Au", "Au", "Au", "Au", "Nb", "Nb", "Nb", "Au", "Au", "Au", "Au", "Au", "Au", "Nb", "Nb", "Nb", "Au", "Au", "Au", "Au", "Au", "Au", "Nb", "Nb", "Nb", "Au", "Au", "Au"], "cartesian_positions_angstrom": [[-1.751, 2.552, -16.925], [-9.791, 4.385, -16.903], [-5.761, 0.706, -16.899], [-0.491, 5.218, -16.635], [-8.507, 1.459, -16.523], [-4.501, 3.474, -16.533], [-7.242, 4.276, -16.145], [-3.21, 0.405, -16.23], [-11.256, 2.291, -16.072], [-2.333, 4.052, -14.65], [-6.265, 2.269, -14.586], [-10.424, 5.782, -14.609], [-9.07, 3.073, -14.356], [-1.119, 1.076, -14.364], [-5.152, 4.989, -14.315], [-7.846, 5.945, -13.827], [-3.759, 1.709, -13.816], [-11.861, 3.482, -13.593], [-10.295, 1.805, -12.405], [-0.185, 5.576, -12.313], [-1.966, 2.584, -12.176], [-7.897, 4.087, -12.156], [-5.805, 2.776, -12.084], [-3.852, 4.348, -12.08], [-6.02, 1.356, -10.091], [-9.992, 1.382, -10.003], [-8.033, 5.562, -10.122], [-2.022, 1.526, -9.934], [-3.979, 5.701, -10.024], [-0.031, 5.812, -9.831], [-6.015, 2.79, -8.056], [-9.97, 2.853, -8.014], [-2.05, 2.893, -7.947], [-7.982, 4.252, -8.039], [-4.042, 4.271, -8.025], [-12.028, 4.213, -8.014], [0.0, 0.0, -6.015], [-2.005, 1.418, -6.015], [-8.019, 0.0, -6.015], [-10.024, 1.418, -6.015], [-4.01, 0.0, -6.015], [-6.015, 1.418, -6.015], [-10.024, 2.835, -4.01], [0.0, 4.253, -4.01], [-6.015, 2.835, -4.01], [-8.019, 4.253, -4.01], [-2.005, 2.835, -4.01], [-4.01, 4.253, -4.01], [-8.019, 0.0, -2.005], [-10.024, 1.418, -2.005], [-4.01, 0.0, -2.005], [-6.015, 1.418, -2.005], [0.0, 0.0, -2.005], [-2.005, 1.418, -2.005], [-6.015, 2.835, 0.0], [-8.019, 4.253, 0.0], [-2.005, 2.835, 0.0], [-4.01, 4.253, 0.0], [-10.024, 2.835, 0.0], [-12.029, 4.253, 0.0], [-4.01, 0.0, 2.005], [-6.015, 1.418, 2.005], [0.0, 0.0, 2.005], [-2.005, 1.418, 2.005], [-8.019, 0.0, 2.005], [-10.024, 1.418, 2.005], [-2.005, 2.835, 4.01], [-4.01, 4.253, 4.01], [-10.024, 2.835, 4.01], [-12.029, 4.253, 4.01], [-6.015, 2.835, 4.01], [-8.019, 4.253, 4.01], [0.0, 0.0, 6.015], [-2.005, 1.418, 6.015], [-8.019, 0.0, 6.015], [-10.024, 1.418, 6.015], [-4.01, 0.0, 6.015], [-6.015, 1.418, 6.015], [-8.046, 4.177, 7.955], [-4.0, 4.249, 8.02], [-12.022, 4.301, 8.13], [-1.983, 2.896, 7.963], [-6.019, 2.851, 7.981], [-10.054, 2.799, 8.034], [-8.017, 5.539, 9.937], [-3.959, 5.683, 9.995], [-6.026, 1.283, 9.886], [-2.027, 1.558, 9.997], [-12.037, 5.831, 10.136], [-9.938, 1.394, 10.046], [-7.914, 4.156, 12.031], [-1.904, 2.848, 12.114], [-6.271, 1.951, 12.157], [-4.052, 4.744, 12.316], [-9.621, 2.369, 12.308], [-0.365, 5.71, 12.631], [-11.771, 3.42, 13.43], [-4.146, 2.444, 13.538], [-8.058, 0.577, 13.598], [-2.334, 4.731, 14.158], [-6.8, 3.306, 14.319], [-5.394, 5.862, 14.401], [-10.748, 1.056, 14.448], [-1.651, 1.861, 14.614], [-9.516, 4.108, 14.758], [-4.583, 3.843, 16.05], [-8.526, 1.926, 16.064], [-0.539, 5.594, 16.22], [-7.317, 4.745, 16.547], [-3.279, 0.738, 16.523], [-11.35, 2.718, 16.55], [-5.959, 1.648, 16.753], [-2.064, 3.496, 16.858], [-10.041, 5.575, 17.017], [-5.191, 5.321, 18.427], [-1.182, 1.511, 18.464], [-9.177, 3.438, 18.41], [-7.916, 0.553, 18.808], [-3.904, 2.315, 18.735], [-11.933, 4.226, 18.794], [-6.62, 3.153, 19.055], [-2.646, 5.051, 19.131], [-10.678, 1.385, 19.224], [-5.781, 1.182, 20.701], [-1.786, 3.046, 20.709], [-9.8, 4.984, 20.699], [-8.526, 2.048, 21.078], [-4.51, 3.861, 21.027], [-0.516, 5.786, 21.089], [-7.242, 4.695, 21.327], [-3.245, 0.929, 21.433], [-11.278, 2.889, 21.454]]}, "structure_relaxed_in_r2scan": {"lattice_angstrom": [[0.0, 5.671, 0.0], [-12.029, 0.0, 0.0], [-4.599, 0.009, 39.838]], "species": ["Au", "Au", "Au", "Nb", "Nb", "Nb", "Au", "Au", "Au", "Au", "Au", "Au", "Nb", "Nb", "Nb", "Au", "Au", "Au", "Ga", "As", "Ga", "As", "Ga", "As", "As", "As", "Ga", "As", "Ga", "Ga", "Ga", "Ga", "Ga", "As", "As", "As", "Ga", "As", "Ga", "As", "Ga", "As", "Ga", "As", "Ga", "As", "Ga", "As", "Ga", "As", "Ga", "As", "Ga", "As", "Ga", "As", "Ga", "As", "Ga", "As", "Ga", "As", "Ga", "As", "Ga", "As", "Ga", "As", "Ga", "As", "Ga", "As", "Ga", "As", "Ga", "As", "Ga", "As", "As", "As", "As", "Ga", "Ga", "Ga", "Ga", "Ga", "As", "As", "Ga", "As", "As", "Ga", "Ga", "As", "Ga", "As", "Au", "Au", "Au", "Nb", "Nb", "Au", "Nb", "Au", "Au", "Au", "Au", "Au", "Nb", "Nb", "Nb", "Au", "Au", "Au", "Au", "Au", "Au", "Nb", "Nb", "Nb", "Au", "Au", "Au", "Au", "Au", "Au", "Nb", "Nb", "Nb", "Au", "Au", "Au"], "cartesian_positions_angstrom": [[-1.836, 2.613, -16.902], [-9.843, 4.439, -16.879], [-5.806, 0.746, -16.939], [-0.525, 5.21, -16.619], [-8.539, 1.501, -16.49], [-4.543, 3.56, -16.457], [-7.3, 4.341, -16.119], [-3.276, 0.451, -16.197], [-11.328, 2.328, -16.072], [-2.362, 4.07, -14.597], [-6.356, 2.283, -14.625], [-10.504, 5.821, -14.58], [-9.115, 3.076, -14.354], [-1.214, 1.076, -14.385], [-5.178, 4.968, -14.278], [-7.918, 5.966, -13.789], [-3.87, 1.729, -13.792], [-11.876, 3.426, -13.557], [-10.272, 1.78, -12.366], [-0.143, 5.585, -12.357], [-2.013, 2.514, -12.179], [-7.855, 4.066, -12.136], [-5.766, 2.735, -12.092], [-3.831, 4.332, -12.053], [-6.003, 1.348, -10.082], [-9.95, 1.363, -9.974], [-7.994, 5.53, -10.122], [-1.992, 1.507, -9.926], [-3.954, 5.697, -10.007], [0.005, 5.789, -9.861], [-6.007, 2.785, -8.063], [-9.957, 2.852, -8.018], [-2.029, 2.889, -7.953], [-7.97, 4.251, -8.02], [-4.03, 4.26, -8.015], [-12.012, 4.212, -8.011], [0.0, 0.0, -6.015], [-2.005, 1.418, -6.015], [-8.019, 0.0, -6.015], [-10.024, 1.418, -6.015], [-4.01, 0.0, -6.015], [-6.015, 1.418, -6.015], [-10.024, 2.835, -4.01], [0.0, 4.253, -4.01], [-6.015, 2.835, -4.01], [-8.019, 4.253, -4.01], [-2.005, 2.835, -4.01], [-4.01, 4.253, -4.01], [-8.019, 0.0, -2.005], [-10.024, 1.418, -2.005], [-4.01, 0.0, -2.005], [-6.015, 1.418, -2.005], [0.0, 0.0, -2.005], [-2.005, 1.418, -2.005], [-6.015, 2.835, 0.0], [-8.019, 4.253, 0.0], [-2.005, 2.835, 0.0], [-4.01, 4.253, 0.0], [-10.024, 2.835, 0.0], [-12.029, 4.253, 0.0], [-4.01, 0.0, 2.005], [-6.015, 1.418, 2.005], [0.0, 0.0, 2.005], [-2.005, 1.418, 2.005], [-8.019, 0.0, 2.005], [-10.024, 1.418, 2.005], [-2.005, 2.835, 4.01], [-4.01, 4.253, 4.01], [-10.024, 2.835, 4.01], [-12.029, 4.253, 4.01], [-6.015, 2.835, 4.01], [-8.019, 4.253, 4.01], [0.0, 0.0, 6.015], [-2.005, 1.418, 6.015], [-8.019, 0.0, 6.015], [-10.024, 1.418, 6.015], [-4.01, 0.0, 6.015], [-6.015, 1.418, 6.015], [-8.041, 4.193, 7.96], [-4.008, 4.262, 8.016], [-12.023, 4.303, 8.104], [-1.993, 2.901, 7.969], [-6.018, 2.855, 7.998], [-10.051, 2.814, 8.026], [-8.013, 5.548, 9.957], [-3.993, 5.71, 9.985], [-6.047, 1.329, 9.927], [-2.032, 1.555, 9.993], [-12.038, 5.816, 10.113], [-9.945, 1.388, 9.999], [-7.938, 4.161, 12.032], [-1.936, 2.8, 12.114], [-6.215, 1.867, 12.26], [-4.095, 4.73, 12.293], [-9.618, 2.373, 12.251], [-0.36, 5.732, 12.569], [-11.77, 3.431, 13.364], [-4.092, 2.446, 13.612], [-8.099, 0.595, 13.592], [-2.297, 4.734, 14.013], [-6.764, 3.386, 14.323], [-5.401, 5.874, 14.364], [-10.768, 1.095, 14.41], [-1.606, 1.906, 14.646], [-9.506, 4.081, 14.692], [-4.554, 3.883, 16.032], [-8.52, 1.912, 16.038], [-0.544, 5.552, 16.14], [-7.335, 4.748, 16.505], [-3.278, 0.815, 16.523], [-11.358, 2.717, 16.502], [-5.958, 1.68, 16.741], [-2.061, 3.506, 16.905], [-10.046, 5.554, 16.973], [-5.205, 5.32, 18.378], [-1.181, 1.462, 18.425], [-9.173, 3.402, 18.343], [-7.926, 0.574, 18.819], [-3.908, 2.326, 18.777], [-11.946, 4.258, 18.818], [-6.621, 3.154, 19.068], [-2.679, 5.032, 19.149], [-10.685, 1.358, 19.195], [-5.776, 1.144, 20.682], [-1.787, 2.987, 20.683], [-9.778, 4.917, 20.626], [-8.519, 1.956, 21.011], [-4.52, 3.808, 21.047], [-0.495, 5.661, 20.999], [-7.244, 4.66, 21.336], [-3.242, 0.868, 21.445], [-11.273, 2.847, 21.454]]}}], "notes_on_the_results": {"notes": ["in 2 of its 4 cells the two crystals have mixed, so the interface isn't abrupt: the barrier there is that of the mixed layer found, and not of the contact's own crystal and face, and the interface energy includes the heat of that reaction, as far as this thin cell and short search let it go", "the search could add or remove atoms at the chemical potentials given, as if from a reservoir, and the interface energy includes what that gained; had the two crystals been their only source, with pure elements left over, the same cells would give 1.21 J/m², or less if those elements reacted in turn", "the calculated gap is 0.2 to 0.4 eV narrower than the measured one"]}, "run_times": ["structure search with the learned potential PET-MAD, 5 runs (96 to 180 atoms): 451 to 739 s each on 16 vCPUs (AMD EPYC).", "r²SCAN relaxation in our DFT code, 3 runs (96 to 176 atoms): 197 to 628 s each on 16 vCPUs (AMD EPYC).", "r²SCAN single point in our DFT code (96 atoms): 576 s on 16 vCPUs (AMD EPYC).", "r²SCAN single point in our DFT code, 2 runs (176 to 180 atoms): 170 to 269 s each on 60 vCPUs (Intel Xeon).", "r²SCAN relaxation in our DFT code (180 atoms): 264 s on 60 vCPUs (AMD EPYC).", "r²SCAN single point in our DFT code (132 atoms): 288 s on 16 vCPUs (Intel Xeon)."]}